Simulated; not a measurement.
{"formula": "RhPdGa2", "space_group": "P4/mmm", "property": "Bader charges", "method": {"name": "r²SCAN, with Bader's analysis of the density", "program": "our DFT code", "known_error": "In our tests on over 100 crystals, our DFT code's and VASP's mean charges of an element differed by 0.01 e in the median, and by about 0.3 e at most, in perchlorates, where our DFT code's match a calculation with all the electrons."}, "notes": ["A Bader charge is not an oxidation state: in a salt it's usually smaller, and in an alloy it also counts how the atoms share the space.", "Our own script averages the atoms' charges, and gives any maximum of the density on a bond between two like atoms of a non-metal or metalloid to those atoms.", "Electrons between the atoms, as in an electride, count as an atom's unless the density has a maximum there."], "structure": {"cell": {"a": 2.894, "c": 6.727}, "sites": [["Rh", "1a", 0, 0, 0], ["Pd", "1b", 0, 0, 0.5], ["Ga", "2h", 0.5, 0.5, 0.2399]], "relaxed_in": "r²SCAN", "starting_structure": "a calculated one from the Alexandria database"}, "values": {"mean_charges_e": {"Rh": -0.67, "Pd": -0.51, "Ga": 0.59}, "mean_basin_volumes_Å3": {"Rh": 16.4, "Pd": 16.7, "Ga": 11.7}}, "ground_state": {"method": "r²SCAN", "program": "our DFT code", "energy_above_hull_meV_per_atom": 64, "magnetic_order": "none"}, "run_times": {"this_property": ["Our DFT code, r²SCAN single point with Bader charges (4 atoms, 3,584 k-points): 27 s on 4 vCPUs (Intel Xeon)."]}}